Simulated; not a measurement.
{"material": "amorphous In₅₈Ga₁₉W₁₂Zn₁₁ oxide", "family": "amorphous oxide semiconductors", "design": {"base": "In", "second": "Ga", "second_percent": 19, "third": "Zn", "third_percent": 11, "fourth": "W", "fourth_percent": 12}, "nominal_atomic_percent": {"Ga": 7.24, "In": 22.1, "O": 61.9, "W": 4.57, "Zn": 4.19}, "method": "One cell of this glass, which learned potentials quenched from the melt and DFT then relaxed. One cell's values scatter about the glass's. Springs kept the hot anions from pairing. So fast a quench leaves more disorder than a real glass has, and the composition may really crystallise or unmix. VASP then calculated the cells in r²SCAN+rVV10 at one k-point, without spin. A cell counts as relaxed if no force is over 0.15 eV/Å. A learned potential proposes how the ions follow a strain or a field, and directions in which it slides are pinned. That can leave one cell's modulus a fifth too high. The moduli are Voigt's averages, an upper bound. Neighbours are counted within 1.32 times the cation's usual distance to its three nearest anions, and their means are over the cations. The mean bond length averages each kind of bond's median. The formation energy is from the elements' crystals and molecules, whose runs had their own cutoff and k-meshes, with no correction. The electrons' responses are plain r²SCAN's. ε∞ is from our DFT code, by perturbation theory on a 3×3×3 mesh, with the cells as VASP had relaxed them. The ions' part of κ is VASP's, with Born charges from a finite field at one k-point. The spectrum is VASP's, of independent electrons on a 3×3×3 mesh, with the empty bands raised by HSE06's shift. Tauc's line is fitted where α is 30,000 to 200,000 per cm, and no gap is given where it ends well below the cells' lowest transitions. The index is at 633 nm, from our DFT code's ε∞, with that spectrum's dispersion.", "check_against_measurements": {"summary": "Against measurements on dense films and bulk glasses of oxides and oxynitrides, this method's mean error, and its root-mean-square error in a change, were: density 1% low and 5% (45 cases); Young's modulus 18% low and 21% (29 cases); index 1% high and 3% (34 cases); dielectric constant κ 3% low and 37% (76 cases); Tauc gap 13% low and 23% (31 cases, and 1 with no value). Over amorphous materials of all sorts, they were 1% high and 2% for 50 bond lengths, and 1% high and 13% for 53 coordination numbers. No formation energy or thermal conductivity was compared. Those cases had ε∞ from VASP's finite field at one k-point, so the index and κ with our DFT code's ε∞ haven't been compared with measurements.", "properties": {"density": {"bar": "met", "least_change_taken_as_resolved": "12%"}, "Young's modulus": {"bar": "missed, with an error in a change of 21% (23% among films), against a bar of 11% and 64% for predicting no change", "least_change_taken_as_resolved": "26%"}, "refractive index": {"bar": "missed, with an error in a change of 4.1% among films, against a bar of 3.5% and 19% for predicting no change", "least_change_taken_as_resolved": "7%"}, "dielectric constant κ": {"bar": "missed, with an error in a change of 37% (45% among films), against a bar of 15% and 90% for predicting no change", "least_change_taken_as_resolved": "57%"}, "mean bond length": {"bar": "missed, with an error in a change of 2.7% among films, against a bar of 2% and 22% for predicting no change", "least_change_taken_as_resolved": "4%"}, "mean coordination number": {"bar": "missed, with an error in a change of 13% (15% among films), against a bar of 10% and 69% for predicting no change", "least_change_taken_as_resolved": "17%"}}}, "atoms_in_the_cell": {"Ga": 7, "In": 21, "O": 61, "W": 5, "Zn": 4}, "density_g_per_cm3": 6.647, "youngs_modulus_gpa": 93.518, "mean_coordination": 5.324, "mean_bond_length_angstrom": 2.06, "formation_energy_ev_per_atom": -1.906, "static_dielectric_constant": 18.054, "refractive_index": 2.107, "tauc_gap_ev": 3.322, "bulk_modulus_gpa": 88.434, "shear_modulus_gpa": 35.323, "electronic_dielectric_constant": 4.234, "hse06_gap_between_levels_at_gamma_ev": 3.068, "failures": [], "structure_from_the_learned_potential": {"cubic_cell_side_angstrom": 10.879, "positions_angstrom": {"Ga": [[1.519, 3.504, 6.558], [9.49, 9.848, 3.018], [0.85, 1.179, 1.716], [2.824, 10.022, 3.36], [8.132, 7.245, 6.924], [10.877, 6.218, 6.542], [0.347, 3.834, 3.932]], "In": [[0.407, 4.374, 1.011], [0.287, 0.856, 5.54], [6.296, 2.458, 0.878], [4.244, 3.17, 8.644], [7.988, 10.754, 5.908], [8.447, 2.172, 8.69], [10.352, 7.052, 3.438], [0.722, 1.824, 9.227], [9.994, 5.405, 9.237], [10.035, 9.38, 8.557], [8.734, 0.164, 0.274], [3.187, 2.713, 3.513], [8.225, 7.862, 0.81], [2.709, 6.47, 3.894], [6.67, 8.84, 8.972], [3.51, 0.639, 0.453], [4.693, 8.003, 6.188], [7.095, 7.779, 3.91], [1.706, 8.896, 6.008], [8.749, 3.874, 6.045], [4.47, 8.183, 0.961]], "O": [[4.386, 5.798, 5.126], [7.842, 9.939, 1.986], [9.437, 0.256, 4.435], [9.727, 2.871, 4.569], [6.664, 9.79, 4.675], [6.944, 1.222, 3.485], [8.127, 1.747, 6.711], [2.43, 4.079, 0.741], [10.102, 0.371, 1.85], [7.005, 6.869, 8.347], [8.664, 4.147, 8.123], [8.105, 3.015, 1.722], [4.098, 10.258, 9.735], [10.172, 8.415, 1.737], [4.664, 3.431, 2.106], [1.648, 2.378, 4.961], [4.579, 2.852, 5.084], [6.169, 7.823, 10.761], [2.775, 1.444, 8.516], [5.599, 8.757, 2.665], [0.868, 5.391, 8.028], [3.376, 8.4, 4.48], [0.365, 4.605, 5.648], [2.562, 1.026, 2.432], [2.75, 7.591, 10.643], [5.458, 0.413, 1.355], [10.614, 3.512, 10.135], [4.12, 6.153, 1.672], [6.557, 7.231, 5.784], [8.594, 5.891, 10.781], [7.344, 1.412, 10.249], [4.432, 2.495, 10.6], [8.448, 9.231, 10.081], [3.144, 4.131, 7.129], [5.729, 4.209, 7.486], [10.262, 5.128, 2.724], [3.9, 5.114, 9.719], [1.481, 7.309, 2.362], [9.829, 0.631, 9.319], [0.367, 2.79, 2.338], [0.27, 10.085, 6.953], [7.828, 6.603, 2.432], [3.139, 10.422, 6.585], [9.082, 6.03, 5.857], [8.182, 9.229, 7.318], [6.892, 4.329, 5.005], [5.314, 9.501, 7.59], [0.405, 6.342, 0.034], [0.852, 7.15, 5.128], [2.951, 7.53, 7.199], [2.128, 4.557, 3.496], [2.887, 9.479, 1.544], [9.097, 8.467, 4.25], [6.037, 4.552, 0.192], [1.247, 10.177, 4.286], [0.463, 9.066, 10.294], [9.909, 7.285, 7.947], [4.392, 0.113, 3.85], [1.508, 1.016, 0.031], [5.266, 1.356, 7.759], [0.324, 2.265, 7.261]], "W": [[5.979, 10.658, 3.069], [4.031, 0.108, 8.033], [5.285, 4.332, 5.748], [1.187, 7.886, 0.566], [4.131, 4.631, 0.691]], "Zn": [[8.286, 4.883, 1.73], [6.792, 5.784, 9.849], [8.781, 1.97, 3.206], [2.733, 5.936, 8.27]]}}, "structure_relaxed_by_dft": {"cubic_cell_side_angstrom": 10.81, "positions_angstrom": {"Ga": [[1.528, 3.497, 6.557], [9.404, 9.739, 3.064], [0.818, 1.138, 1.702], [2.732, 9.971, 3.305], [8.101, 7.211, 6.882], [0.041, 6.201, 6.516], [0.392, 3.765, 3.897]], "In": [[0.362, 4.364, 0.998], [0.192, 0.889, 5.521], [6.244, 2.428, 0.858], [4.331, 3.244, 8.516], [7.717, 10.737, 5.89], [8.431, 2.218, 8.671], [10.254, 6.957, 3.471], [0.715, 1.815, 9.164], [9.934, 5.408, 9.177], [9.954, 9.363, 8.493], [8.655, 0.164, 0.302], [3.22, 2.646, 3.566], [8.165, 7.758, 0.82], [2.701, 6.417, 3.829], [6.623, 8.799, 8.956], [3.481, 0.666, 0.419], [4.734, 8.19, 6.027], [6.993, 7.602, 3.929], [1.709, 8.879, 5.961], [8.795, 3.839, 6.004], [4.4, 8.098, 0.931]], "O": [[4.427, 5.76, 4.862], [7.725, 9.872, 2.045], [9.282, 0.166, 4.495], [9.759, 2.72, 4.578], [6.396, 9.568, 4.783], [6.885, 1.081, 3.69], [8.066, 1.772, 6.697], [2.373, 4.087, 0.603], [9.988, 0.359, 1.895], [7.045, 6.854, 8.358], [8.597, 4.182, 8.065], [8.027, 2.891, 1.784], [4.123, 10.235, 9.654], [10.071, 8.352, 1.772], [4.6, 3.364, 2.069], [1.693, 2.328, 4.991], [4.694, 2.908, 5.041], [6.119, 7.761, 10.721], [2.748, 1.447, 8.42], [5.508, 8.652, 2.659], [0.91, 5.366, 7.997], [3.311, 8.388, 4.391], [0.363, 4.575, 5.605], [2.545, 1.022, 2.395], [2.715, 7.529, 10.506], [5.408, 0.43, 1.382], [10.48, 3.467, 10.064], [4.056, 6.093, 1.684], [6.46, 7.008, 5.811], [8.552, 5.804, 10.751], [7.271, 1.394, 10.167], [4.394, 2.514, 10.471], [8.395, 9.169, 10.06], [3.145, 4.161, 7.091], [5.79, 4.314, 7.335], [10.152, 5.049, 2.742], [4.013, 5.144, 9.641], [1.431, 7.223, 2.346], [9.751, 0.632, 9.285], [0.364, 2.764, 2.286], [0.355, 10.092, 6.973], [7.698, 6.493, 2.413], [3.221, 10.373, 6.467], [9.061, 6.004, 5.798], [8.127, 9.185, 7.26], [7.036, 4.325, 4.789], [5.362, 9.536, 7.54], [0.374, 6.317, 0.032], [0.874, 7.123, 5.099], [3.035, 7.543, 7.088], [2.133, 4.487, 3.435], [2.784, 9.382, 1.488], [8.955, 8.339, 4.264], [6.038, 4.505, 0.25], [1.138, 10.137, 4.222], [0.419, 9.036, 10.252], [9.889, 7.272, 7.899], [4.316, 0.111, 3.813], [1.47, 0.95, 0.012], [5.276, 1.44, 7.665], [0.249, 2.311, 7.234]], "W": [[5.912, 10.519, 3.056], [4.04, 0.178, 7.948], [5.441, 4.428, 5.574], [1.181, 7.861, 0.567], [4.088, 4.582, 0.67]], "Zn": [[8.188, 4.774, 1.759], [6.746, 5.707, 9.786], [8.716, 1.855, 3.246], [2.785, 5.972, 8.185]]}}, "run_times": ["r²SCAN response to a field in our DFT code, 3 runs (98 to 103 atoms): 30 to 40 s each on one H100."]}